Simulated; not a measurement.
{"material": "monolayer Bi₂Te₃ on VTe₂", "family": "contacts to monolayer semiconductors", "design": {"channel": "Bi2Te3", "contact": "VTe2", "face": null}, "system": "monolayer Bi₂Te₃ on VTe₂", "channel": "Bi₂Te₃", "contact": "VTe₂", "contact_structure": "1T", "contact_face": "(0001)", "method": "One unstrained sheet on a slab of the contact, relaxed in r²SCAN+rVV10 by our DFT code, with 0.1 eV of Gaussian smearing, from a structure that the learned potential PET-MAD had chosen and relaxed. The Fermi level and the electrostatic potential are from r²SCAN+rVV10 single points in our DFT code. The work of separation is from r²SCAN+rVV10 single points on the whole and its two parts, in our DFT code. The free sheet's HSE06 band edges, from our DFT code, with spin–orbit shifts from HSE06 runs with and without the coupling in our DFT code, are placed by the electrostatic potential at the sheet's innermost atoms. The values are the cells' weighted mean. The contact's top face has distorted and its underside hasn't, so the change in the vacuum level is counted from that top face, with the sheet removed and the contact's atoms left in place. That face's work function is from a single point on each bare slab, in r²SCAN+rVV10 in our DFT code, and wasn't checked against experiment. The check against measurements used spin–orbit shifts from r²SCAN+rVV10 in VASP, and wasn't repeated with the shifts that are used here.", "check_against_measurements": {"summary": "Against published spectra of 18 monolayers on clean conductors (such as those of Bruix et al.), hole barriers were 0.20 eV off (root mean square, and 0.64 at worst), and the change from one channel to another 0.13 eV off, while three monolayer transistors' electron barriers (Xing et al. and Liu et al.) were 0.16 to 0.63 eV under the calculated ones. The change from one contact to another is much less sure: in those spectra it was 0.23 eV off, no better than predicting no change (0.20), and in devices, mostly of thicker flakes that were calculated as one sheet, it was 0.34 eV off against 0.42, a gain that rests on one laboratory's series, with only 5 of 14 large calculated changes measured at half their size or more. One more measured contact gave no result, as its relaxation didn't settle. A later comparison, with one spectrum each of MoSSe, WSSe, PtTe₂, phosphorene, arsenene and PbI₂ (such as that of Sakano et al.), was worse: their hole barriers were 0.38 eV off (0.73 for phosphorene), and a change of channel 0.41 eV, against 0.73 for predicting none. Beyond those, only the dichalcogenides of Mo and W, PtSe₂, InSe and GaSe were compared. The other properties, the metallic compounds and most of the other contacts weren't.", "properties": {"electron barrier": {"bar": "missed, with an error of 0.23 eV in a change of contact in spectra, against 0.20 for predicting no change, though it met the bar in devices and, over all the spectra, for a change of channel", "least_change_taken_as_resolved": "0.45 eV"}, "hole barrier": {"bar": "missed, with an error of 0.23 eV in a change of contact in spectra, against 0.20 for predicting no change, though it met the bar in devices and, over all the spectra, for a change of channel", "least_change_taken_as_resolved": "0.45 eV"}}, "failed": {"a barrier's change between two contacts, against spectra": "an error in a change of 0.23 eV, against a bar of 0.40 and 0.20 for predicting no change, though it beat that against devices"}}, "limits": "This is an ideal, clean and static contact to an undoped sheet, unlike a metal that is evaporated straight onto one. The free sheet's edges are moved rigidly, which leaves out the contact's screening of the gap and the mixing of their states. Barriers read from transistors can be far lower. Only pure Fe, Co and Ni have spin, and no charge density wave is looked for, though a contact's free top layer can relax into one. The sheet can shift one thin slab's work function by up to about 0.3 eV.", "caution": "Some of these results are doubtful; see the notes after them.", "definitions": "The electron barrier is the sheet's conduction edge less the Fermi level, and the hole barrier the Fermi level less its valence edge. The spacing is between the two facing planes of atoms. The work of separation parts the two without letting either relax.", "free_sheet": {"structure": "quintuple layer", "lattice_A": [4.372, 4.372], "ionisation_energy_eV": 5.577, "electron_affinity_eV": 5.139}, "values": {"electron_barrier_eV": -0.332, "hole_barrier_eV": 0.77, "work_function_of_slab_underside_eV": 4.824, "work_function_of_bare_top_face_eV": 4.841, "vacuum_level_change_on_adding_sheet_eV": -0.027, "rigid_work_of_separation_J_per_m2": 0.264, "spacing_between_outer_planes_A": 3.611}, "cells": [{"contact_thickness": "2 layers", "contact_strains": [0.0137, 0.0137], "area_A2": 148.99, "weight": 0.699, "values": {"electron_barrier_eV": -0.303, "hole_barrier_eV": 0.741, "work_function_of_slab_underside_eV": 4.878, "work_function_of_bare_top_face_eV": 4.904, "vacuum_level_change_on_adding_sheet_eV": -0.059, "rigid_work_of_separation_J_per_m2": 0.263, "spacing_between_outer_planes_A": 3.585}, "largest_force_eV_per_A": 0.025, "structure_from_learned_potential": {"cell_A": [[13.116, 0.0, 0.0], [-6.558, 11.359, 0.0], [0.0, 0.0, 35.372]], "symbols": ["Bi", "Bi", "Te", "Te", "Te", "Bi", "Bi", "Te", "Te", "Te", "Bi", "Bi", "Te", "Te", "Te", "Bi", "Bi", "Te", "Te", "Te", "Bi", "Bi", "Te", "Te", "Te", "Bi", "Bi", "Te", "Te", "Te", "Bi", "Bi", "Te", "Te", "Te", "Bi", "Bi", "Te", "Te", "Te", "Bi", "Bi", "Te", "Te", "Te", "Te", "Te", "Te", "Te", "Te", "Te", "Te", "Te", "Te", "Te", "Te", "Te", "Te", "V", "V", "V", "V", "V", "V", "V", "V", "V", "V", "V", "V", "V", "Te", "Te", "Te", "Te", "Te", "Te", "Te", "Te", "Te", "Te", "Te", "Te", "Te", "Te", "Te", "Te", "Te", "Te", "Te", "Te", "Te", "Te", "Te", "Te", "Te", "Te", "V", "V", "V", "V", "V", "V", "V", "V", "V", "V", "V", "V", "V", "Te", "Te", "Te", "Te", "Te", "Te", "Te", "Te", "Te", "Te", "Te", "Te", "Te"], "positions_A": [[4.728, 7.386, 26.646], [4.723, 9.913, 22.514], [6.917, 8.658, 24.56], [4.698, 7.379, 20.783], [4.731, 9.915, 28.368], [2.542, 11.177, 26.646], [2.543, 13.717, 22.502], [4.726, 12.444, 24.559], [2.532, 11.207, 20.788], [2.538, 13.7, 28.371], [0.357, 14.96, 26.645], [0.356, 17.477, 22.498], [2.536, 16.239, 24.572], [0.354, 14.974, 20.749], [0.359, 17.488, 28.371], [9.1, 7.385, 26.648], [9.118, 9.902, 22.513], [11.299, 8.658, 24.58], [9.1, 7.374, 20.774], [9.101, 9.921, 28.37], [6.918, 11.174, 26.645], [6.931, 13.709, 22.512], [9.109, 12.438, 24.562], [6.936, 11.167, 20.808], [6.912, 13.703, 28.37], [4.732, 14.961, 26.648], [4.736, 17.491, 22.507], [6.908, 16.221, 24.578], [4.745, 14.987, 20.78], [4.727, 17.489, 28.372], [13.474, 7.389, 26.649], [13.469, 9.916, 22.504], [15.663, 8.645, 24.568], [13.462, 7.396, 20.765], [13.473, 9.916, 28.372], [11.288, 11.175, 26.646], [11.297, 13.7, 22.485], [13.481, 12.444, 24.566], [11.304, 11.171, 20.762], [11.287, 13.704, 28.372], [9.105, 14.961, 26.646], [9.093, 17.483, 22.503], [11.282, 16.222, 24.565], [9.114, 14.956, 20.762], [9.104, 17.487, 28.371], [-0.015, 0.0, 17.112], [3.509, 0.878, 17.172], [0.987, 3.488, 17.165], [-1.519, 6.111, 17.188], [-4.042, 8.756, 17.156], [7.063, 1.728, 17.185], [4.542, 4.376, 17.192], [2.03, 6.987, 17.173], [-0.503, 9.605, 17.182], [10.584, 2.596, 17.15], [8.08, 5.244, 17.182], [5.568, 7.879, 17.137], [3.041, 10.465, 17.131], [1.513, 1.465, 15.467], [5.044, 2.329, 15.515], [2.522, 4.943, 15.502], [-0.002, 7.561, 15.503], [-2.513, 10.196, 15.491], [8.564, 3.198, 15.498], [6.061, 5.812, 15.497], [3.531, 8.424, 15.462], [1.0, 11.054, 15.488], [-1.021, 4.081, 15.486], [-3.526, 6.697, 15.496], [7.075, 9.316, 15.446], [11.086, 0.578, 15.441], [-0.509, 2.052, 13.788], [3.036, 2.921, 13.812], [0.504, 5.535, 13.817], [-2.014, 8.154, 13.817], [-4.526, 10.785, 13.79], [6.553, 3.78, 13.82], [4.041, 6.389, 13.807], [1.503, 9.018, 13.806], [5.546, 0.298, 13.816], [10.08, 4.66, 13.813], [7.577, 7.267, 13.8], [5.043, 9.893, 13.775], [9.058, 1.166, 13.797], [0.0, 0.0, 10.368], [3.531, 0.874, 10.368], [1.009, 3.495, 10.368], [-1.513, 6.116, 10.368], [-4.036, 8.738, 10.368], [7.063, 1.748, 10.368], [4.54, 4.369, 10.368], [2.018, 6.99, 10.368], [-0.504, 9.611, 10.368], [10.594, 2.621, 10.368], [8.072, 5.243, 10.368], [5.549, 7.864, 10.368], [3.027, 10.485, 10.368], [1.513, 1.456, 8.69], [5.045, 2.33, 8.69], [2.522, 4.951, 8.69], [0.0, 7.573, 8.69], [-2.522, 10.194, 8.69], [8.576, 3.204, 8.69], [6.054, 5.825, 8.69], [3.531, 8.446, 8.69], [1.009, 11.068, 8.69], [-1.009, 4.078, 8.69], [-3.531, 6.699, 8.69], [7.063, 9.32, 8.69], [11.098, 0.582, 8.69], [-0.504, 2.039, 7.0], [3.027, 2.913, 7.0], [0.504, 5.534, 7.0], [-2.018, 8.155, 7.0], [-4.54, 10.776, 7.0], [6.558, 3.786, 7.0], [4.036, 6.408, 7.0], [1.513, 9.029, 7.0], [5.549, 0.291, 7.0], [10.089, 4.66, 7.0], [7.567, 7.281, 7.0], [5.045, 9.903, 7.0], [9.08, 1.165, 7.0]]}, "structure_after_dft": {"cell_A": [[13.116, 0.0, 0.0], [-6.558, 11.359, 0.0], [0.0, 0.0, 35.372]], "symbols": ["Bi", "Bi", "Te", "Te", "Te", "Bi", "Bi", "Te", "Te", "Te", "Bi", "Bi", "Te", "Te", "Te", "Bi", "Bi", "Te", "Te", "Te", "Bi", "Bi", "Te", "Te", "Te", "Bi", "Bi", "Te", "Te", "Te", "Bi", "Bi", "Te", "Te", "Te", "Bi", "Bi", "Te", "Te", "Te", "Bi", "Bi", "Te", "Te", "Te", "Te", "Te", "Te", "Te", "Te", "Te", "Te", "Te", "Te", "Te", "Te", "Te", "Te", "V", "V", "V", "V", "V", "V", "V", "V", "V", "V", "V", "V", "V", "Te", "Te", "Te", "Te", "Te", "Te", "Te", "Te", "Te", "Te", "Te", "Te", "Te", "Te", "Te", "Te", "Te", "Te", "Te", "Te", "Te", "Te", "Te", "Te", "Te", "Te", "V", "V", "V", "V", "V", "V", "V", "V", "V", "V", "V", "V", "V", "Te", "Te", "Te", "Te", "Te", "Te", "Te", "Te", "Te", "Te", "Te", "Te", "Te"], "positions_A": [[4.734, 7.387, 26.56], [4.734, 9.917, 22.447], [6.92, 8.655, 24.497], [4.712, 7.379, 20.729], [4.741, 9.913, 28.269], [2.551, 11.181, 26.56], [2.553, 13.71, 22.455], [4.736, 12.44, 24.495], [2.54, 11.202, 20.735], [2.549, 13.697, 28.279], [0.361, 14.964, 26.57], [0.356, 17.476, 22.454], [2.536, 16.234, 24.518], [0.364, 14.97, 20.712], [0.366, 17.492, 28.281], [9.107, 7.391, 26.565], [9.108, 9.906, 22.458], [11.304, 8.666, 24.525], [9.112, 7.362, 20.753], [9.108, 9.922, 28.278], [6.927, 11.176, 26.558], [6.942, 13.701, 22.461], [9.123, 12.435, 24.505], [6.941, 11.17, 20.733], [6.917, 13.698, 28.277], [4.738, 14.964, 26.563], [4.742, 17.49, 22.493], [6.924, 16.214, 24.522], [4.762, 14.992, 20.759], [4.736, 17.488, 28.278], [13.483, 7.392, 26.565], [13.475, 9.922, 22.462], [15.673, 8.648, 24.504], [13.463, 7.396, 20.748], [13.489, 9.914, 28.281], [11.3, 11.181, 26.571], [11.3, 13.7, 22.438], [13.487, 12.449, 24.508], [11.305, 11.165, 20.725], [11.296, 13.703, 28.292], [9.114, 14.959, 26.57], [9.106, 17.492, 22.457], [11.287, 16.214, 24.507], [9.121, 14.96, 20.723], [9.114, 17.485, 28.28], [-0.052, -0.012, 16.952], [3.518, 0.907, 17.165], [0.961, 3.505, 17.167], [-1.524, 6.122, 17.246], [-3.961, 8.77, 17.2], [7.047, 1.708, 17.178], [4.558, 4.379, 17.179], [2.004, 6.932, 17.212], [-0.486, 9.593, 17.201], [10.526, 2.646, 17.182], [8.09, 5.249, 17.181], [5.586, 7.89, 17.042], [3.043, 10.438, 17.047], [1.54, 1.566, 15.454], [5.066, 2.355, 15.488], [2.527, 4.907, 15.48], [-0.049, 7.511, 15.48], [-2.444, 10.268, 15.475], [8.46, 3.197, 15.476], [6.132, 5.778, 15.471], [3.404, 8.235, 15.428], [0.958, 10.976, 15.455], [-1.101, 4.163, 15.465], [-3.438, 6.716, 15.472], [7.338, 9.234, 15.406], [10.92, 0.791, 15.399], [-0.533, 2.087, 13.788], [3.05, 2.94, 13.765], [0.485, 5.513, 13.802], [-1.99, 8.17, 13.792], [-4.485, 10.825, 13.772], [6.544, 3.771, 13.75], [4.056, 6.343, 13.764], [1.483, 8.976, 13.767], [5.543, 0.307, 13.767], [10.047, 4.678, 13.791], [7.624, 7.24, 13.75], [5.063, 9.897, 13.972], [8.981, 1.173, 13.731], [0.0, 0.0, 10.46], [3.531, 0.874, 10.46], [1.009, 3.495, 10.46], [-1.513, 6.116, 10.46], [-4.036, 8.738, 10.46], [7.063, 1.748, 10.46], [4.54, 4.369, 10.46], [2.018, 6.99, 10.46], [-0.504, 9.611, 10.46], [10.594, 2.621, 10.46], [8.072, 5.243, 10.46], [5.549, 7.864, 10.46], [3.027, 10.485, 10.46], [1.513, 1.456, 8.79], [5.045, 2.33, 8.79], [2.522, 4.951, 8.79], [0.0, 7.573, 8.79], [-2.522, 10.194, 8.79], [8.576, 3.204, 8.79], [6.054, 5.825, 8.79], [3.531, 8.446, 8.79], [1.009, 11.068, 8.79], [-1.009, 4.078, 8.79], [-3.531, 6.699, 8.79], [7.063, 9.32, 8.79], [11.098, 0.582, 8.79], [-0.504, 2.039, 7.091], [3.027, 2.913, 7.091], [0.504, 5.534, 7.091], [-2.018, 8.155, 7.091], [-4.54, 10.776, 7.091], [6.558, 3.786, 7.091], [4.036, 6.408, 7.091], [1.513, 9.029, 7.091], [5.549, 0.291, 7.091], [10.089, 4.66, 7.091], [7.567, 7.281, 7.091], [5.045, 9.903, 7.091], [9.08, 1.165, 7.091]]}}, {"contact_thickness": "2 layers", "contact_strains": [-0.0318, -0.0318], "area_A2": 198.65, "weight": 0.301, "values": {"electron_barrier_eV": -0.4, "hole_barrier_eV": 0.838, "work_function_of_slab_underside_eV": 4.699, "work_function_of_bare_top_face_eV": 4.695, "vacuum_level_change_on_adding_sheet_eV": 0.047, "rigid_work_of_separation_J_per_m2": 0.264, "spacing_between_outer_planes_A": 3.67}, "largest_force_eV_per_A": 0.067, "structure_from_learned_potential": {"cell_A": [[-0.0, 15.145, 0.0], [-13.116, -7.573, 0.0], [0.0, 0.0, 36.043]], "symbols": ["Bi", "Bi", "Te", "Te", "Te", "Bi", "Bi", "Te", "Te", "Te", "Bi", "Bi", "Te", "Te", "Te", "Bi", "Bi", "Te", "Te", "Te", "Bi", "Bi", "Te", "Te", "Te", "Bi", "Bi", "Te", "Te", "Te", "Bi", "Bi", "Te", "Te", "Te", "Bi", "Bi", "Te", "Te", "Te", "Bi", "Bi", "Te", "Te", "Te", "Bi", "Bi", "Te", "Te", "Te", "Bi", "Bi", "Te", "Te", "Te", "Bi", "Bi", "Te", "Te", "Te", "Te", "Te", "Te", "Te", "Te", "Te", "Te", "Te", "Te", "Te", "Te", "Te", "Te", "Te", "Te", "Te", "Te", "Te", "Te", "V", "V", "V", "V", "V", "V", "V", "V", "V", "V", "V", "V", "V", "V", "V", "V", "V", "V", "V", "Te", "Te", "Te", "Te", "Te", "Te", "Te", "Te", "Te", "Te", "Te", "Te", "Te", "Te", "Te", "Te", "Te", "Te", "Te", "Te", "Te", "Te", "Te", "Te", "Te", "Te", "Te", "Te", "Te", "Te", "Te", "Te", "Te", "Te", "Te", "Te", "Te", "Te", "V", "V", "V", "V", "V", "V", "V", "V", "V", "V", "V", "V", "V", "V", "V", "V", "V", "V", "V", "Te", "Te", "Te", "Te", "Te", "Te", "Te", "Te", "Te", "Te", "Te", "Te", "Te", "Te", "Te", "Te", "Te", "Te", "Te"], "positions_A": [[-19.46, 1.709, 27.315], [-19.456, 4.239, 23.175], [-17.272, 2.971, 25.235], [-19.462, 1.738, 21.452], [-19.458, 4.232, 29.042], [-15.087, 1.704, 27.314], [-15.079, 4.236, 23.18], [-12.905, 2.965, 25.23], [-15.063, 1.72, 21.454], [-15.083, 4.231, 29.034], [-17.279, 5.492, 27.316], [-17.277, 8.008, 23.176], [-15.092, 6.762, 25.23], [-17.278, 5.495, 21.442], [-17.276, 8.016, 29.038], [-19.464, 9.273, 27.316], [-19.466, 11.802, 23.176], [-17.278, 10.549, 25.228], [-19.482, 9.265, 21.449], [-19.465, 11.808, 29.037], [-12.902, 5.49, 27.313], [-12.9, 8.012, 23.181], [-10.71, 6.758, 25.228], [-12.9, 5.497, 21.444], [-12.906, 8.015, 29.034], [-15.088, 9.276, 27.315], [-15.082, 11.795, 23.176], [-12.903, 10.543, 25.236], [-15.093, 9.256, 21.452], [-15.092, 11.8, 29.037], [-17.274, 13.063, 27.316], [-17.267, 15.596, 23.175], [-15.09, 14.325, 25.226], [-17.276, 13.064, 21.46], [-17.271, 15.592, 29.037], [-8.53, 5.49, 27.314], [-8.534, 8.026, 23.175], [-6.339, 6.76, 25.225], [-8.549, 5.506, 21.454], [-8.532, 8.022, 29.037], [-10.712, 9.28, 27.314], [-10.709, 11.799, 23.174], [-8.523, 10.544, 25.25], [-10.719, 9.288, 21.442], [-10.72, 11.802, 29.042], [-12.897, 13.062, 27.316], [-12.888, 15.588, 23.175], [-10.719, 14.324, 25.254], [-12.878, 13.054, 21.449], [-12.9, 15.59, 29.038], [-8.53, 13.063, 27.317], [-8.532, 15.587, 23.175], [-6.347, 14.336, 25.255], [-8.529, 13.07, 21.44], [-8.532, 15.593, 29.043], [-10.714, 16.844, 27.315], [-10.718, 19.377, 23.178], [-8.532, 18.118, 25.239], [-10.707, 16.847, 21.441], [-10.718, 19.382, 29.034], [-11.75, -4.376, 17.786], [-8.282, -4.014, 17.8], [-10.36, -1.189, 17.805], [-12.434, 1.59, 17.782], [-6.875, -0.804, 17.806], [-8.938, 1.999, 17.786], [-11.023, 4.772, 17.798], [-3.432, -0.398, 17.79], [-5.478, 2.404, 17.733], [-7.551, 5.17, 17.725], [-9.648, 7.949, 17.782], [0.008, 0.003, 17.804], [-2.069, 2.813, 17.733], [-4.132, 5.577, 17.665], [-6.204, 8.325, 17.719], [-0.716, 5.992, 17.726], [-2.777, 8.739, 17.719], [-4.828, 11.517, 17.779], [-1.383, 11.937, 17.798], [-10.114, -3.187, 16.05], [-6.676, -2.802, 16.048], [-8.724, -0.018, 16.054], [-10.798, 2.774, 16.041], [-5.271, 0.373, 16.023], [-7.339, 3.161, 15.988], [-9.428, 5.958, 16.015], [-1.818, 0.786, 16.023], [-3.886, 3.571, 15.937], [-5.981, 6.36, 15.926], [-8.063, 9.156, 16.01], [-11.494, -6.381, 16.042], [-0.44, 3.993, 15.988], [-2.52, 6.779, 15.927], [-4.613, 9.555, 15.976], [-12.176, -0.394, 16.016], [-1.145, 9.963, 16.011], [-3.22, 12.743, 16.04], [-12.877, 5.57, 16.055], [-11.935, -2.384, 14.262], [-8.507, -1.999, 14.289], [-10.556, 0.796, 14.28], [-12.637, 3.592, 14.284], [-7.12, 1.16, 14.266], [-9.203, 3.969, 14.264], [-11.28, 6.769, 14.285], [-3.661, 1.553, 14.242], [-5.75, 4.356, 14.2], [-7.849, 7.172, 14.232], [-9.903, -5.176, 14.277], [-0.211, 1.979, 14.266], [-2.271, 4.774, 14.199], [-4.373, 7.581, 14.192], [-6.461, 10.37, 14.256], [-0.886, 7.99, 14.232], [-2.983, 10.77, 14.258], [-5.058, -1.617, 14.28], [-1.597, 13.932, 14.286], [-11.736, -4.384, 10.514], [-8.284, -3.986, 10.514], [-10.355, -1.196, 10.514], [-12.426, 1.594, 10.514], [-6.903, -0.797, 10.514], [-8.974, 1.993, 10.514], [-11.045, 4.783, 10.514], [-3.452, -0.399, 10.514], [-5.523, 2.391, 10.514], [-7.594, 5.181, 10.514], [-9.665, 7.971, 10.514], [0.0, 0.0, 10.514], [-2.071, 2.79, 10.514], [-4.142, 5.58, 10.514], [-6.213, 8.37, 10.514], [-0.69, 5.978, 10.514], [-2.761, 8.768, 10.514], [-4.832, 11.558, 10.514], [-1.381, 11.957, 10.514], [-10.125, -3.188, 8.757], [-6.673, -2.79, 8.757], [-8.744, 0.0, 8.757], [-10.815, 2.79, 8.757], [-5.292, 0.399, 8.757], [-7.364, 3.188, 8.757], [-9.434, 5.978, 8.757], [-1.841, 0.797, 8.757], [-3.912, 3.587, 8.757], [-5.983, 6.377, 8.757], [-8.054, 9.167, 8.757], [-11.505, -6.377, 8.757], [-0.46, 3.986, 8.757], [-2.531, 6.776, 8.757], [-4.602, 9.565, 8.757], [-12.196, -0.399, 8.757], [-1.15, 9.964, 8.757], [-3.222, 12.754, 8.757], [-12.886, 5.58, 8.757], [-11.966, -2.391, 7.0], [-8.514, -1.993, 7.0], [-10.585, 0.797, 7.0], [-12.656, 3.587, 7.0], [-7.133, 1.196, 7.0], [-9.204, 3.986, 7.0], [-11.275, 6.776, 7.0], [-3.682, 1.594, 7.0], [-5.753, 4.384, 7.0], [-7.824, 7.174, 7.0], [-9.895, -5.181, 7.0], [-0.23, 1.993, 7.0], [-2.301, 4.783, 7.0], [-4.372, 7.573, 7.0], [-6.443, 10.363, 7.0], [-0.92, 7.971, 7.0], [-2.991, 10.761, 7.0], [-5.062, -1.594, 7.0], [-1.611, 13.95, 7.0]]}, "structure_after_dft": {"cell_A": [[-0.0, 15.145, 0.0], [-13.116, -7.573, 0.0], [0.0, 0.0, 36.043]], "symbols": ["Bi", "Bi", "Te", "Te", "Te", "Bi", "Bi", "Te", "Te", "Te", "Bi", "Bi", "Te", "Te", "Te", "Bi", "Bi", "Te", "Te", "Te", "Bi", "Bi", "Te", "Te", "Te", "Bi", "Bi", "Te", "Te", "Te", "Bi", "Bi", "Te", "Te", "Te", "Bi", "Bi", "Te", "Te", "Te", "Bi", "Bi", "Te", "Te", "Te", "Bi", "Bi", "Te", "Te", "Te", "Bi", "Bi", "Te", "Te", "Te", "Bi", "Bi", "Te", "Te", "Te", "Te", "Te", "Te", "Te", "Te", "Te", "Te", "Te", "Te", "Te", "Te", "Te", "Te", "Te", "Te", "Te", "Te", "Te", "Te", "V", "V", "V", "V", "V", "V", "V", "V", "V", "V", "V", "V", "V", "V", "V", "V", "V", "V", "V", "Te", "Te", "Te", "Te", "Te", "Te", "Te", "Te", "Te", "Te", "Te", "Te", "Te", "Te", "Te", "Te", "Te", "Te", "Te", "Te", "Te", "Te", "Te", "Te", "Te", "Te", "Te", "Te", "Te", "Te", "Te", "Te", "Te", "Te", "Te", "Te", "Te", "Te", "V", "V", "V", "V", "V", "V", "V", "V", "V", "V", "V", "V", "V", "V", "V", "V", "V", "V", "V", "Te", "Te", "Te", "Te", "Te", "Te", "Te", "Te", "Te", "Te", "Te", "Te", "Te", "Te", "Te", "Te", "Te", "Te", "Te"], "positions_A": [[-19.458, 1.709, 27.198], [-19.46, 4.235, 23.094], [-17.269, 2.971, 25.139], [-19.464, 1.729, 21.372], [-19.459, 4.229, 28.916], [-15.089, 1.705, 27.195], [-15.08, 4.231, 23.083], [-12.904, 2.967, 25.137], [-15.071, 1.714, 21.359], [-15.087, 4.228, 28.909], [-17.279, 5.494, 27.199], [-17.277, 8.006, 23.097], [-15.092, 6.754, 25.142], [-17.275, 5.497, 21.366], [-17.28, 8.017, 28.913], [-19.466, 9.28, 27.199], [-19.471, 11.805, 23.094], [-17.282, 10.544, 25.139], [-19.482, 9.264, 21.382], [-19.461, 11.808, 28.912], [-12.903, 5.492, 27.199], [-12.908, 8.008, 23.094], [-10.713, 6.754, 25.14], [-12.9, 5.496, 21.356], [-12.906, 8.015, 28.91], [-15.093, 9.279, 27.199], [-15.088, 11.793, 23.096], [-12.905, 10.535, 25.147], [-15.094, 9.258, 21.373], [-15.095, 11.8, 28.913], [-17.275, 13.066, 27.195], [-17.269, 15.597, 23.087], [-15.091, 14.324, 25.134], [-17.275, 13.061, 21.381], [-17.27, 15.588, 28.911], [-8.528, 5.494, 27.197], [-8.538, 8.022, 23.093], [-6.339, 6.758, 25.134], [-8.545, 5.506, 21.366], [-8.526, 8.019, 28.912], [-10.714, 9.28, 27.2], [-10.717, 11.8, 23.103], [-8.522, 10.541, 25.154], [-10.723, 9.282, 21.377], [-10.721, 11.8, 28.916], [-12.904, 13.063, 27.199], [-12.896, 15.595, 23.089], [-10.724, 14.323, 25.157], [-12.885, 13.052, 21.381], [-12.905, 15.588, 28.913], [-8.533, 13.066, 27.201], [-8.539, 15.589, 23.098], [-6.351, 14.332, 25.156], [-8.535, 13.066, 21.377], [-8.535, 15.593, 28.916], [-10.718, 16.849, 27.2], [-10.719, 19.383, 23.086], [-8.537, 18.117, 25.144], [-10.716, 16.851, 21.365], [-10.716, 19.38, 28.91], [-11.708, -4.347, 17.79], [-8.264, -3.982, 17.792], [-10.345, -1.214, 17.798], [-12.433, 1.562, 17.682], [-6.907, -0.818, 17.808], [-8.938, 1.954, 17.757], [-11.013, 4.791, 17.686], [-3.451, -0.349, 17.723], [-5.508, 2.363, 17.687], [-7.584, 5.15, 17.593], [-9.621, 8.018, 17.75], [0.044, 0.08, 17.783], [-2.072, 2.835, 17.652], [-4.146, 5.557, 17.543], [-6.212, 8.358, 17.616], [-0.692, 5.967, 17.661], [-2.796, 8.741, 17.568], [-4.844, 11.572, 17.72], [-1.371, 11.998, 17.711], [-10.064, -3.181, 15.983], [-6.766, -2.738, 15.98], [-8.748, -0.12, 15.988], [-10.734, 2.684, 15.985], [-5.396, 0.289, 15.96], [-7.357, 3.003, 15.917], [-9.472, 6.111, 15.952], [-1.749, 0.836, 15.968], [-3.972, 3.454, 15.861], [-6.034, 6.368, 15.847], [-8.102, 9.292, 15.943], [-11.422, -6.239, 15.986], [-0.319, 3.942, 15.928], [-2.458, 6.677, 15.84], [-4.701, 9.7, 15.906], [-12.082, -0.528, 15.951], [-1.142, 10.038, 15.953], [-3.259, 12.861, 15.985], [-12.861, 5.749, 16.007], [-11.916, -2.41, 14.159], [-8.53, -2.003, 14.166], [-10.56, 0.76, 14.209], [-12.608, 3.639, 14.298], [-7.166, 1.109, 14.163], [-9.205, 3.991, 14.274], [-11.282, 6.841, 14.212], [-3.676, 1.502, 14.201], [-5.794, 4.327, 14.164], [-7.861, 7.225, 14.176], [-9.895, -5.134, 14.16], [-0.182, 1.995, 14.182], [-2.268, 4.707, 14.172], [-4.363, 7.605, 14.208], [-6.485, 10.419, 14.163], [-0.854, 7.99, 14.235], [-2.989, 10.816, 14.226], [-5.082, -1.612, 14.195], [-1.592, 13.969, 14.234], [-11.736, -4.384, 10.665], [-8.284, -3.986, 10.665], [-10.355, -1.196, 10.665], [-12.426, 1.594, 10.665], [-6.903, -0.797, 10.665], [-8.974, 1.993, 10.665], [-11.045, 4.783, 10.665], [-3.452, -0.399, 10.665], [-5.523, 2.391, 10.665], [-7.594, 5.181, 10.665], [-9.665, 7.971, 10.665], [0.0, 0.0, 10.665], [-2.071, 2.79, 10.665], [-4.142, 5.58, 10.665], [-6.213, 8.37, 10.665], [-0.69, 5.978, 10.665], [-2.761, 8.768, 10.665], [-4.832, 11.558, 10.665], [-1.381, 11.957, 10.665], [-10.125, -3.188, 8.925], [-6.673, -2.79, 8.925], [-8.744, 0.0, 8.925], [-10.815, 2.79, 8.925], [-5.292, 0.399, 8.925], [-7.364, 3.188, 8.925], [-9.434, 5.978, 8.925], [-1.841, 0.797, 8.925], [-3.912, 3.587, 8.925], [-5.983, 6.377, 8.925], [-8.054, 9.167, 8.925], [-11.505, -6.377, 8.925], [-0.46, 3.986, 8.925], [-2.531, 6.776, 8.925], [-4.602, 9.565, 8.925], [-12.196, -0.399, 8.925], [-1.15, 9.964, 8.925], [-3.222, 12.754, 8.925], [-12.886, 5.58, 8.925], [-11.966, -2.391, 7.169], [-8.514, -1.993, 7.169], [-10.585, 0.797, 7.169], [-12.656, 3.587, 7.169], [-7.133, 1.196, 7.169], [-9.204, 3.986, 7.169], [-11.275, 6.776, 7.169], [-3.682, 1.594, 7.169], [-5.753, 4.384, 7.169], [-7.824, 7.174, 7.169], [-9.895, -5.181, 7.169], [-0.23, 1.993, 7.169], [-2.301, 4.783, 7.169], [-4.372, 7.573, 7.169], [-6.443, 10.363, 7.169], [-0.92, 7.971, 7.169], [-2.991, 10.761, 7.169], [-5.062, -1.594, 7.169], [-1.611, 13.95, 7.169]]}}], "notes_on_the_results": {"notes": ["in the first cell, the contact's top layer has distorted, by up to 0.30 Å, as in a charge density wave that fits this cell or by the sheet's pull, while the slab's bottom was held flat, so the barriers include any change that this makes in the contact", "in the second cell, the contact's top layer has distorted, by up to 0.19 Å, as in a charge density wave that fits this cell or by the sheet's pull, while the slab's bottom was held flat, so the barriers include any change that this makes in the contact", "a negative electron barrier means that there is none, and its size is overstated, by up to 0.79 eV, since in the slab's own method, which has no spin–orbit coupling, that band begins to fill so much later"]}, "run_times": ["starting structure from the learned potential PET-MAD, 2 runs (123 to 174 atoms): 27 to 51 s each on 16 vCPUs (AMD EPYC, Intel Xeon).", "r²SCAN+rVV10 relaxation in our DFT code, 3 runs (123 to 174 atoms): 2,746 to 6,174 s each on 60 vCPUs (AMD EPYC).", "r²SCAN+rVV10 single point in our DFT code, 2 runs (123 to 174 atoms): 242 to 430 s each on 60 vCPUs (AMD EPYC).", "r²SCAN+rVV10 single points on the whole and its two parts in our DFT code (123 atoms): 550 s on 60 vCPUs (Intel Xeon).", "r²SCAN+rVV10 single points on the whole and its two parts in our DFT code (174 atoms): 376 s on 60 vCPUs (AMD EPYC).", "single point in r²SCAN+rVV10, in our DFT code (78 atoms): 184 s on 16 vCPUs (Intel Xeon).", "single point in r²SCAN+rVV10, in our DFT code (114 atoms): 164 s on 32 vCPUs (Intel Xeon).", "HSE06 run on the free sheet of Bi₂Te₃ for its spin–orbit shifts, without the coupling, started from r²SCAN, in our DFT code (5 atoms): 61 s on 16 vCPUs (Intel Xeon).", "HSE06 run on the free sheet of Bi₂Te₃ for its spin–orbit shifts, with the coupling, started from r²SCAN, in our DFT code (5 atoms): 1,877 s on 16 vCPUs (Intel Xeon)."]}